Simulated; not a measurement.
{"formula": "FrTcF8", "space_group": "P4/nmm", "property": "spin–orbit splittings at the band edges", "method": {"name": "r²SCAN with spin–orbit coupling", "program": "dft", "known_error": "In our tests on 11 semiconductors with no atom heavier than tellurium, r²SCAN's split-off energies were typically 5% under the measured ones (in Carrier and Wei, arXiv:cond-mat/0403409), while its gaps are usually too narrow, and its spin splittings have had only one test against measurement (Sakano et al., arXiv:1205.3005)."}, "notes": ["The bands, and so the gap, were made self-consistent with spin–orbit coupling, with no atom moved.", "The crystal has an inversion, which with time reversal keeps every level twofold, so no band's spins are split.", "Coordinates of k are in the reciprocal axes of the conventional cell.", "The remaining notes are on the crystal's structure and ground state.", "Nearly all the compounds of Fr from which the hull is built are copies of like elements' compounds, so a missing competing phase is likelier than usual.", "The gap of a halide in r²SCAN is typically 25 to 35% too narrow, by our tests."], "values": {"r²SCAN_gap_without_the_coupling_eV": 1.24, "r²SCAN_gap_with_the_coupling_eV": 1.23, "valence_top_at": "near k = (0.5, 0.5, 0.33)", "conduction_bottom_at": "Γ", "valence_spin_splitting_meV": 0, "valence_spin_splitting_coefficient_α_eV_Å": 0, "conduction_spin_splitting_meV": 0, "conduction_spin_splitting_coefficient_α_eV_Å": 0}, "structure": {"origin_choice": 2, "cell": {"a": 8.024, "c": 5.091}, "sites": [["Fr", "2a", 0.75, 0.25, 0], ["Tc", "2c", 0.25, 0.25, 0.3813], ["F", "8i", 0.25, 0.0506, 0.5789], ["F", "8j", 0.1095, 0.1095, 0.177]], "relaxed_in": "r²SCAN", "starting_structure": "a guess, made by putting other elements into another crystal's structure, with its cell estimated from like compounds, by learned potentials and a fit to DFT's volumes"}, "ground_state": {"method": "r²SCAN", "program": "dft", "energy_above_hull_meV_per_atom": 0, "magnetic_order": "none"}, "notes_on_the_results": {"notes": ["Without the coupling, neither edge is a threefold level that lies clear of the other bands, so no split-off energy is given."]}, "run_times": {"this_property": ["r²SCAN+SOC single point with band energies (20 atoms, 24 k-points, with a search for the band edges over many further k-points): 5.8 min on 16 vCPUs (Intel Xeon)."]}}